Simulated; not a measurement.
{"formula": "C5H16Cl2O9P2Zn", "space_group": "P-1", "property": "effective masses", "method": {"name": "r²SCAN+rVV10 without spin–orbit coupling or phonons, as the bare bands' conductivity masses, averaged over each edge's carriers at 300 K", "program": "The DFT code and BoltzTraP2 26.3.1"}, "notes": ["A carrier's mass is the harmonic mean over directions.", "The distance to the next band is the least at one k-point, among the states within 0.1 eV of the edge.", "A density-of-states mass gives the effective density of states at 300 K, and can lie under the conductivity mass where a band isn't parabolic.", "Coordinates of k are in the reciprocal axes of the conventional cell.", "The remaining notes are on the crystal's structure and ground state.", "The gap in r²SCAN+rVV10 is typically 20 to 30% too narrow, by our tests."], "caution": "Some of these results are doubtful; see the notes after them.", "values": {"electron_mass_mₑ": 20, "electron_masses_by_direction_mₑ": {"at 9° from [111]": 15, "at 12° from [10−1]": 22, "at 19° from [1−10]": 28}, "electron_density_of_states_mass_mₑ": 9.7, "effective_density_of_conduction_states_at_300_K_per_cm3": 7.6e+20, "conduction_bottom_at": "Γ", "distance_to_the_next_conduction_band_eV": 0.0, "hole_mass_mₑ": 19, "hole_masses_by_direction_mₑ": {"at 3° from c": 9.9, "at 17° from b": 31, "at 17° from the normal to the bc plane": 36}, "hole_density_of_states_mass_mₑ": 12, "effective_density_of_valence_states_at_300_K_per_cm3": 1e+21, "valence_top_at": "zone-boundary point k = (0.5, 0.5, −0.5)", "distance_to_the_next_valence_band_eV": 0.01}, "structure": {"cell": {"a": 7.259, "b": 8.28, "c": 11.624, "alpha": 95.6, "beta": 98.31, "gamma": 92.41}, "sites": [["Zn", "1a", 0, 0, 0], ["Zn", "1e", 0.5, 0.5, 0], ["H", "2i", 0.0118, 0.3092, 0.1524], ["H", "2i", 0.0593, 0.2509, 0.3593], ["H", "2i", 0.0811, 0.4612, 0.4071], ["H", "2i", 0.1536, 0.5899, 0.7723], ["H", "2i", 0.2529, 0.3703, 0.3314], ["H", "2i", 0.2376, 0.6787, 0.4989], ["H", "2i", 0.3128, 0.0174, 0.1461], ["H", "2i", 0.2972, 0.5545, 0.1685], ["H", "2i", 0.3279, 0.1737, 0.0871], ["H", "2i", 0.3312, 0.7807, 0.9295], ["H", "2i", 0.3668, 0.9666, 0.5398], ["H", "2i", 0.4136, 0.6199, 0.6072], ["H", "2i", 0.477, 0.6674, 0.1922], ["H", "2i", 0.4783, 0.8049, 0.0411], ["H", "2i", 0.4736, 0.6928, 0.4778], ["H", "2i", 0.462, 0.0919, 0.3486], ["C", "2i", 0.0056, 0.599, 0.7773], ["C", "2i", 0.1041, 0.3698, 0.3373], ["C", "2i", 0.1097, 0.1784, 0.7404], ["C", "2i", 0.3798, 0.7064, 0.5432], ["C", "2i", 0.3989, 0.8777, 0.6022], ["P", "2i", 0.0611, 0.3159, 0.8687], ["P", "2i", 0.2715, 0.0231, 0.789], ["O", "2i", 0.0576, 0.7832, 0.0659], ["O", "2i", 0.0676, 0.556, 0.1902], ["O", "2i", 0.1835, 0.9451, 0.8806], ["O", "2i", 0.2384, 0.105, 0.1183], ["O", "2i", 0.2414, 0.3939, 0.9308], ["O", "2i", 0.2638, 0.8883, 0.6825], ["O", "2i", 0.4314, 0.5556, 0.1659], ["O", "2i", 0.4505, 0.7418, 0.9632], ["O", "2i", 0.4635, 0.105, 0.8212], ["Cl", "2i", 0.107, 0.9186, 0.3312], ["Cl", "2i", 0.2096, 0.2915, 0.6383]], "relaxed_in": "r²SCAN+rVV10", "starting_structure": "a measured one from the Crystallography Open Database"}, "ground_state": {"method": "r²SCAN+rVV10", "program": "dft", "energy_above_hull_meV_per_atom": 146, "magnetic_order": "none"}, "notes_on_the_results": {"notes": ["HSE06 puts the valence top near k = (0.34, −0.06, 0.35), so the holes' masses may differ from these."], "on_the_method": {"known_error": "We have no test on bands as narrow as its electrons' and holes', whose masses depend strongly on the functional, and whose real carriers often hop as small polarons."}}, "run_times": {"this_property": ["r²SCAN+rVV10 single point with band energies, 5 runs (70 atoms, 18 k-points): from 15 s (bands at 14 k-points) to 82 s (bands at 320 k-points) on 16 vCPUs (AMD EPYC), summing to 4.3 min.", "BoltzTraP2, band interpolation and Boltzmann transport (70 atoms, 9 bands, 282 irreducible k-points): 4 s on 4 vCPUs (AMD EPYC).", "Together these used 70 vCPU-minutes."]}}